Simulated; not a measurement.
{"formula": "Ta2VRu5", "space_group": "Pbam", "property": "optical response and colour of a metal", "method": {"name": "r²SCAN", "program": "dft", "known_error": "In our tests on 21 metals, its reflectance near 633 nm missed the measured one by 4 percentage points in the median, but by 19 to 28 in copper, TiN and AuAl₂, and in an earlier test by 38 in VN."}, "notes": ["The spectrum is that of independent particles, without local fields or spin–orbit coupling. The free electrons' damping isn't calculated, but taken as 0.1 eV. The transitions between bands are smeared by 0.1 eV, and their lifetimes, which would smooth peaks and dips, are left out.", "A reflectance is a flat surface's at normal incidence, and the colour is that of its mirror reflection in daylight. They and ε are means over polarisations. The film is free-standing and has that mean ε, and the sunlight is AM1.5G. The sphere is far smaller than the wavelength, and a value for a range is a mean over photon energy. The dip is the lowest clear local minimum from 390 to 750 nm, and its place is only rough.", "The lowest plasmon is taken as the first energy at which ε₁ rises through zero with an ε₂ under 2, or under 5 if that zero is sharp. The strongest peak of energy loss can lie far higher. Over 8 eV ε₁ often grazes zero, so the plasmon can be many eV wide, and another zero could have counted. Its energy hasn't been tested against measurement."], "structure": {"cell": {"a": 5.341, "b": 10.339, "c": 4.228}, "sites": [["Ta", "4g", 0.1522, 0.3589, 0], ["V", "2b", 0, 0, 0.5], ["Ru", "2d", 0, 0.5, 0.5], ["Ru", "4g", 0.1701, 0.1055, 0], ["Ru", "4h", 0.1208, 0.7683, 0.5]], "relaxed_in": "r²SCAN", "starting_structure": "a guess, made by putting other elements into another crystal's structure, and relaxing or resizing it with learned potentials"}, "values": {"unscreened_plasma_energy_of_free_electrons_eV": 3.29, "least_unscreened_plasma_energy_over_polarisations_eV": 2.81, "polarisation_of_plasmon_and_onset": "along c", "lowest_plasmon_eV": 11.15, "interband_onset_eV": null, "reflectance_percent": {"450 nm": 59, "550 nm": 59, "633 nm": 56, "650 nm": 56}, "permittivity_at_633_nm": {"ε1": 18, "ε2": 32}, "dip_in_reflectance": {"wavelength_nm": 690, "reflectance_percent": 56}, "interband_ε2": {"0.5 eV": 65, "0.75 eV": 53, "1 eV": 41, "1.25 eV": 32, "1.5 eV": 31, "2 eV": 32, "3 eV": 34, "5 eV": 16}, "colour_CIELAB": {"L*": 81, "a*": -1, "b*": -1, "C*": 1}, "sunlight_absorbed_by_an_opaque_piece_percent": 41, "daylight_through_a_10_nm_film_percent": 11, "width_of_hyperbolic_range_eV": 0.0, "absorption_of_a_small_sphere_in_water_um2_per_um3": {"400 to 700 nm": 6.4, "700 to 1350 nm": 3.3}, "mean_interband_ε2_from_800_to_2500_nm": 42}, "ground_state": {"method": "r²SCAN", "program": "dft", "energy_above_hull_meV_per_atom": 0, "magnetic_order": "none"}, "notes_on_the_results": {"notes": ["The free electrons' plasma energy is 3.29 eV (3.5 along a, 2.8 along b and 3.5 along c). The plasmon is given for light polarised along c, where the crystal conducts best. That polarisation's ε₁ first rises through zero at 0.52 eV, but with an ε₂ of 69 that is too damped to count as a plasmon. The lowest zero that is sharp, or has little loss, is the plasmon at 11.15 eV.", "For light polarised along c, the ε₂ of the transitions between bands is already over 1 at 0.3 eV, the lowest energy that is looked at, so no onset is given. A clear window, in which it stays under 1 just above the plasmon, is looked for only where the plasmon lies under 5 eV.", "At 633 nm, depending on the polarisation, it reflects 57% along a, 54% along b and 58% along c, a contrast of 4 points.", "The absorption of a small sphere of it in water has no strong, clear peak between 0.5 and 5 eV, but rises to 30 μm² per μm³ by 5 eV. The sphere's plasmon needs ε₁ near −3.5 and a small ε₂.", "From 0.35 eV to 0.56 eV, ε₁ is negative for one polarisation and positive for another, and that is the widest of several such stretches. But to count as hyperbolic it has to be larger in size than ε₂ in both, and no such range is 0.05 eV wide. Within that stretch it comes nearest at 0.51 eV, where ε is −13 + 58i along a, 8.4 + 86i along b and −0.94 + 70i along c."]}, "run_times": {"this_property": ["r²SCAN single point with independent-particle optics (16 atoms, 252 k-points, 126-point k-mesh for the optics, 272 bands, k·p interpolation between the k-points): 8.0 min on 4 vCPUs (Intel Xeon)."]}}